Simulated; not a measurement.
{"material": "amorphous Hf₀.₅Sc₀.₅O₁.₀₇N₀.₄₆ on GaN", "family": "amorphous insulators on GaN and silicon carbide", "design": {"channel": "GaN", "host": "Sc", "guest": "Hf", "share": 0.5, "nitrogen": 0.3}, "what": "one periodic stack of amorphous Hf₀.₅Sc₀.₅O₁.₀₇N₀.₄₆ and GaN(0001), with two interfaces", "formula": "Ga120Hf22Sc22H18N142O53", "method": "Quenched from the melt with the learned potential PET-MAD, and partly relaxed in r²SCAN with the channel's inner planes held. The barriers use this stack's line-up, HSE06 edges for the channel, and dielectric-dependent PBE0 edges for the vibrating glass. The channel is two mirrored halves, whose backs are capped with hydrogen and face each other across a gap.", "check_against_measurements": {"summary": "Barriers for holes were compared with 18 photoemission values from three groups, mostly of simple oxides on GaN. A change of insulator within one group's values was 0.63 eV off, against 1.03 eV for predicting no change, but among the metal oxides alone it was hardly better than predicting no change. Barriers for electrons failed the same check (1.6 eV off, no better than no change), and oxynitrides, the interface's own dipole and the other properties are unchecked.", "properties": {"barrier for holes": {"bar": "missed, with an error in a change of 0.63 eV, where 0.5 was allowed and predicting no change gives 1.03", "least_change_taken_as_resolved": "0.65 eV"}}, "failed": {"barrier for electrons": "an error in a change of 1.63 eV, against a bar of 0.50 and 1.60 for predicting no change"}}, "known_limit": "Against 12 measured cases on GaN and SiC, ten of this method's conduction edges were within about 0.8 eV, as often high as low. MgO's was about 3 eV too low, and that of an oxide of Al and Ti 1.5 eV too high. So a change in the barrier for electrons between insulators was no better than predicting none.", "caveats": ["By our own rule, a cell is partly crystallised if its cations' strongest Bragg peak is over half a perfect crystal's. Glassy ones have 0.15 to 0.4 of it, and some lie between.", "The hybrid's gaps of these glasses can miss those of real films by about 2 eV either way. Silica's is 9.9 eV against a measured 8.9 (Afanas'ev and Stesmans, 2000), and MgO's barriers on GaN are 2.3 eV for holes and 0.1 for electrons, against a measured 1.2 and 2.8 (Supardan and colleagues, 2019)."], "against_photoemission": "This very pair wasn't compared. In the check's HfO₂ on GaN, the barrier for holes is 0.31 eV above the median of 2 series of measurements (whose values span 1.3 eV). Nitrogen moves the valence edge, and this design may miss by another amount.", "quench_ps": 13.8, "partly_crystallised": false, "strongest_bragg_peak_of_the_cations": 0.299, "barriers_ev": {"electrons": 1.462, "holes": -0.462}, "r2scan_gap_at_one_k_point_ev": 1.729, "largest_force_left_ev_angstrom": 0.201, "structure_from_learned_potential": {"lattice_angstrom": [[9.567, 5.524, 0.0], [-9.567, 5.524, 0.0], [0.0, 0.0, 47.13]], "sites_fractional": [["Ga", 0.0002, 0.502, 0.5949], ["Ga", 0.1664, 0.8354, 0.5949], ["Ga", 0.9992, 0.0021, 0.595], ["Ga", 0.1669, 0.334, 0.5939], ["Ga", 0.3337, 0.6679, 0.5945], ["Ga", 0.3327, 0.1681, 0.5963], ["Ga", 0.5005, 0.5021, 0.5944], ["Ga", 0.6671, 0.8361, 0.5959], ["Ga", 0.4984, 0.999, 0.5938], ["Ga", 0.6671, 0.3352, 0.5928], ["Ga", 0.8327, 0.6681, 0.594], ["Ga", 0.8332, 0.1675, 0.5958], ["N", 0.1671, 0.6677, 0.5816], ["N", 0.3325, 0.001, 0.5815], ["N", 0.1662, 0.1671, 0.5816], ["N", 0.3328, 0.5012, 0.5812], ["N", 0.5005, 0.8334, 0.5817], ["N", 0.4997, 0.3354, 0.5814], ["N", 0.6674, 0.6703, 0.5817], ["N", 0.8324, 0.0011, 0.5819], ["N", 0.6669, 0.1668, 0.5816], ["N", 0.8343, 0.5022, 0.5813], ["N", 0.999, 0.8351, 0.5816], ["N", 0.9994, 0.3346, 0.5819], ["Ga", 0.1668, 0.667, 0.5401], ["Ga", 0.333, 0.0003, 0.5401], ["Ga", 0.1668, 0.1665, 0.5401], ["Ga", 0.3333, 0.5003, 0.5398], ["Ga", 0.5003, 0.8332, 0.54], ["Ga", 0.4993, 0.3334, 0.54], ["Ga", 0.6668, 0.6675, 0.5401], ["Ga", 0.8332, 0.0001, 0.5403], ["Ga", 0.667, 0.1663, 0.5399], ["Ga", 0.8338, 0.5005, 0.5397], ["Ga", 0.0, 0.8339, 0.54], ["Ga", 0.9998, 0.3333, 0.5402], ["N", 0.0, 0.5, 0.5266], ["N", 0.1667, 0.8333, 0.5266], ["N", 0.0, 0.0, 0.5266], ["N", 0.1667, 0.3333, 0.5266], ["N", 0.3333, 0.6667, 0.5266], ["N", 0.3333, 0.1667, 0.5266], ["N", 0.5, 0.5, 0.5266], ["N", 0.6667, 0.8333, 0.5266], ["N", 0.5, 0.0, 0.5266], ["N", 0.6667, 0.3333, 0.5266], ["N", 0.8333, 0.6667, 0.5266], ["N", 0.8333, 0.1667, 0.5266], ["Ga", 0.0, 0.5, 0.4851], ["Ga", 0.1667, 0.8333, 0.4851], ["Ga", 0.0, 0.0, 0.4851], ["Ga", 0.1667, 0.3333, 0.4851], ["Ga", 0.3333, 0.6667, 0.4851], ["Ga", 0.3333, 0.1667, 0.4851], ["Ga", 0.5, 0.5, 0.4851], ["Ga", 0.6667, 0.8333, 0.4851], ["Ga", 0.5, 0.0, 0.4851], ["Ga", 0.6667, 0.3333, 0.4851], ["Ga", 0.8333, 0.6667, 0.4851], ["Ga", 0.8333, 0.1667, 0.4851], ["N", 0.1667, 0.6667, 0.4715], ["N", 0.3333, 1.0, 0.4715], ["N", 0.1667, 0.1667, 0.4715], ["N", 0.3333, 0.5, 0.4715], ["N", 0.5, 0.8333, 0.4715], ["N", 0.5, 0.3333, 0.4715], ["N", 0.6667, 0.6667, 0.4715], ["N", 0.8333, 1.0, 0.4715], ["N", 0.6667, 0.1667, 0.4715], ["N", 0.8333, 0.5, 0.4715], ["N", 0.0, 0.8333, 0.4715], ["N", 1.0, 0.3333, 0.4715], ["Ga", 0.1667, 0.6667, 0.43], ["Ga", 0.3333, 1.0, 0.43], ["Ga", 0.1667, 0.1667, 0.43], ["Ga", 0.3333, 0.5, 0.43], ["Ga", 0.5, 0.8333, 0.43], ["Ga", 0.5, 0.3333, 0.43], ["Ga", 0.6667, 0.6667, 0.43], ["Ga", 0.8333, 1.0, 0.43], ["Ga", 0.6667, 0.1667, 0.43], ["Ga", 0.8333, 0.5, 0.43], ["Ga", 0.0, 0.8333, 0.43], ["Ga", 1.0, 0.3333, 0.43], ["N", 0.0, 0.5, 0.4164], ["N", 0.1667, 0.8333, 0.4164], ["N", 0.0, 0.0, 0.4164], ["N", 0.1667, 0.3333, 0.4164], ["N", 0.3333, 0.6667, 0.4164], ["N", 0.3333, 0.1667, 0.4164], ["N", 0.5, 0.5, 0.4164], ["N", 0.6667, 0.8333, 0.4164], ["N", 0.5, 0.0, 0.4164], ["N", 0.6667, 0.3333, 0.4164], ["N", 0.8333, 0.6667, 0.4164], ["N", 0.8333, 0.1667, 0.4164], ["Ga", 0.0, 0.5, 0.3749], ["Ga", 0.1667, 0.8333, 0.3749], ["Ga", 0.0, 0.0, 0.3749], ["Ga", 0.1667, 0.3333, 0.3749], ["Ga", 0.3333, 0.6667, 0.3749], ["Ga", 0.3333, 0.1667, 0.3749], ["Ga", 0.5, 0.5, 0.3749], ["Ga", 0.6667, 0.8333, 0.3749], ["Ga", 0.5, 0.0, 0.3749], ["Ga", 0.6667, 0.3333, 0.3749], ["Ga", 0.8333, 0.6667, 0.3749], ["Ga", 0.8333, 0.1667, 0.3749], ["N", 0.1667, 0.6667, 0.3613], ["N", 0.3333, 1.0, 0.3613], ["N", 0.1667, 0.1667, 0.3613], ["N", 0.3333, 0.5, 0.3613], ["N", 0.5, 0.8333, 0.3613], ["N", 0.5, 0.3333, 0.3613], ["N", 0.6667, 0.6667, 0.3613], ["N", 0.8333, 1.0, 0.3613], ["N", 0.6667, 0.1667, 0.3613], ["N", 0.8333, 0.5, 0.3613], ["N", 0.0, 0.8333, 0.3613], ["N", 1.0, 0.3333, 0.3613], ["H", 0.3333, 1.0, 0.3397], ["H", 0.1667, 0.1667, 0.3397], ["H", 0.3333, 0.5, 0.3397], ["H", 0.5, 0.8333, 0.3397], ["H", 0.6667, 0.6667, 0.3397], ["H", 0.6667, 0.1667, 0.3397], ["H", 0.8333, 0.5, 0.3397], ["H", 0.0, 0.8333, 0.3397], ["H", 1.0, 0.3333, 0.3397], ["Ga", 0.0022, 0.4968, 0.9996], ["Ga", 0.1621, 0.8277, 0.0001], ["Ga", 0.9983, 0.9943, 0.002], ["Ga", 0.1688, 0.3325, 0.9982], ["Ga", 0.3353, 0.6643, 0.0001], ["Ga", 0.3345, 0.1678, 0.0081], ["Ga", 0.5052, 0.499, 0.998], ["Ga", 0.6637, 0.83, 0.9985], ["Ga", 0.5011, 0.9997, 0.9996], ["Ga", 0.6737, 0.3297, 0.9987], ["Ga", 0.8327, 0.6616, 0.0009], ["Ga", 0.8401, 0.1606, 0.9997], ["N", 0.1684, 0.6647, 0.0131], ["N", 0.3315, 0.9974, 0.0133], ["N", 0.1654, 0.1644, 0.0143], ["N", 0.3369, 0.4984, 0.013], ["N", 0.4986, 0.8324, 0.0132], ["N", 0.5061, 0.3317, 0.0133], ["N", 0.6665, 0.665, 0.0137], ["N", 0.8314, 0.9932, 0.0143], ["N", 0.6702, 0.1626, 0.0127], ["N", 0.8358, 0.4966, 0.0137], ["N", 0.9997, 0.8286, 0.0143], ["N", 0.004, 0.332, 0.0137], ["Ga", 0.1668, 0.6657, 0.0549], ["Ga", 0.3332, 0.9977, 0.0559], ["Ga", 0.1645, 0.167, 0.0562], ["Ga", 0.334, 0.4997, 0.0545], ["Ga", 0.5002, 0.8328, 0.0548], ["Ga", 0.5035, 0.3361, 0.0557], ["Ga", 0.6667, 0.667, 0.0548], ["Ga", 0.832, 0.9989, 0.0553], ["Ga", 0.6677, 0.1664, 0.0546], ["Ga", 0.8341, 0.4996, 0.055], ["Ga", 0.9996, 0.8323, 0.0555], ["Ga", 0.0007, 0.3333, 0.0548], ["N", 0.0, 0.5, 0.0687], ["N", 0.1667, 0.8333, 0.0687], ["N", 0.0, 0.0, 0.0687], ["N", 0.1667, 0.3333, 0.0687], ["N", 0.3333, 0.6667, 0.0687], ["N", 0.3333, 0.1667, 0.0687], ["N", 0.5, 0.5, 0.0687], ["N", 0.6667, 0.8333, 0.0687], ["N", 0.5, 0.0, 0.0687], ["N", 0.6667, 0.3333, 0.0687], ["N", 0.8333, 0.6667, 0.0687], ["N", 0.8333, 0.1667, 0.0687], ["Ga", 0.0, 0.5, 0.1102], ["Ga", 0.1667, 0.8333, 0.1102], ["Ga", 0.0, 0.0, 0.1102], ["Ga", 0.1667, 0.3333, 0.1102], ["Ga", 0.3333, 0.6667, 0.1102], ["Ga", 0.3333, 0.1667, 0.1102], ["Ga", 0.5, 0.5, 0.1102], ["Ga", 0.6667, 0.8333, 0.1102], ["Ga", 0.5, 0.0, 0.1102], ["Ga", 0.6667, 0.3333, 0.1102], ["Ga", 0.8333, 0.6667, 0.1102], ["Ga", 0.8333, 0.1667, 0.1102], ["N", 0.1667, 0.6667, 0.1238], ["N", 0.3333, 1.0, 0.1238], ["N", 0.1667, 0.1667, 0.1238], ["N", 0.3333, 0.5, 0.1238], ["N", 0.5, 0.8333, 0.1238], ["N", 0.5, 0.3333, 0.1238], ["N", 0.6667, 0.6667, 0.1238], ["N", 0.8333, 1.0, 0.1238], ["N", 0.6667, 0.1667, 0.1238], ["N", 0.8333, 0.5, 0.1238], ["N", 0.0, 0.8333, 0.1238], ["N", 1.0, 0.3333, 0.1238], ["Ga", 0.1667, 0.6667, 0.1653], ["Ga", 0.3333, 1.0, 0.1653], ["Ga", 0.1667, 0.1667, 0.1653], ["Ga", 0.3333, 0.5, 0.1653], ["Ga", 0.5, 0.8333, 0.1653], ["Ga", 0.5, 0.3333, 0.1653], ["Ga", 0.6667, 0.6667, 0.1653], ["Ga", 0.8333, 1.0, 0.1653], ["Ga", 0.6667, 0.1667, 0.1653], ["Ga", 0.8333, 0.5, 0.1653], ["Ga", 0.0, 0.8333, 0.1653], ["Ga", 1.0, 0.3333, 0.1653], ["N", 0.0, 0.5, 0.1789], ["N", 0.1667, 0.8333, 0.1789], ["N", 0.0, 0.0, 0.1789], ["N", 0.1667, 0.3333, 0.1789], ["N", 0.3333, 0.6667, 0.1789], ["N", 0.3333, 0.1667, 0.1789], ["N", 0.5, 0.5, 0.1789], ["N", 0.6667, 0.8333, 0.1789], ["N", 0.5, 0.0, 0.1789], ["N", 0.6667, 0.3333, 0.1789], ["N", 0.8333, 0.6667, 0.1789], ["N", 0.8333, 0.1667, 0.1789], ["Ga", 0.0, 0.5, 0.2204], ["Ga", 0.1667, 0.8333, 0.2204], ["Ga", 0.0, 0.0, 0.2204], ["Ga", 0.1667, 0.3333, 0.2204], ["Ga", 0.3333, 0.6667, 0.2204], ["Ga", 0.3333, 0.1667, 0.2204], ["Ga", 0.5, 0.5, 0.2204], ["Ga", 0.6667, 0.8333, 0.2204], ["Ga", 0.5, 0.0, 0.2204], ["Ga", 0.6667, 0.3333, 0.2204], ["Ga", 0.8333, 0.6667, 0.2204], ["Ga", 0.8333, 0.1667, 0.2204], ["N", 0.1667, 0.6667, 0.234], ["N", 0.3333, 1.0, 0.234], ["N", 0.1667, 0.1667, 0.234], ["N", 0.3333, 0.5, 0.234], ["N", 0.5, 0.8333, 0.234], ["N", 0.5, 0.3333, 0.234], ["N", 0.6667, 0.6667, 0.234], ["N", 0.8333, 1.0, 0.234], ["N", 0.6667, 0.1667, 0.234], ["N", 0.8333, 0.5, 0.234], ["N", 0.0, 0.8333, 0.234], ["N", 1.0, 0.3333, 0.234], ["H", 0.3333, 1.0, 0.2556], ["H", 0.1667, 0.1667, 0.2556], ["H", 0.3333, 0.5, 0.2556], ["H", 0.5, 0.8333, 0.2556], ["H", 0.6667, 0.6667, 0.2556], ["H", 0.6667, 0.1667, 0.2556], ["H", 0.8333, 0.5, 0.2556], ["H", 0.0, 0.8333, 0.2556], ["H", 1.0, 0.3333, 0.2556], ["O", 0.1693, 0.55, 0.9027], ["O", 0.3675, 0.0218, 0.7918], ["O", 0.3925, 0.4893, 0.7981], ["Sc", 0.0877, 0.9499, 0.7228], ["Hf", 0.8661, 0.2193, 0.8194], ["Sc", 0.1711, 0.6611, 0.9376], ["N", 0.8205, 0.4011, 0.7442], ["N", 0.6684, 0.9879, 0.6906], ["Hf", 0.1414, 0.2982, 0.7149], ["O", 0.523, 0.1486, 0.6918], ["N", 0.5984, 0.1146, 0.7482], ["O", 0.7332, 0.6905, 0.8018], ["Hf", 0.2917, 0.6466, 0.7163], ["Hf", 0.3373, 0.1615, 0.7626], ["N", 0.8586, 0.925, 0.7493], ["N", 0.9637, 0.2477, 0.7405], ["N", 0.3394, 0.1705, 0.636], ["Sc", 0.7208, 0.8602, 0.8179], ["Sc", 0.366, 0.2463, 0.8885], ["N", 0.5109, 0.4848, 0.9584], ["O", 0.8138, 0.2286, 0.8603], ["O", 0.4792, 0.1578, 0.864], ["O", 0.2321, 0.1126, 0.9192], ["N", 0.88, 0.0521, 0.8078], ["Hf", 0.8332, 0.0168, 0.6638], ["O", 0.9935, 0.5, 0.6346], ["O", 0.6947, 0.4469, 0.8469], ["Hf", 0.5167, 0.8685, 0.934], ["Hf", 0.5035, 0.1669, 0.6516], ["Hf", 0.9997, 0.4194, 0.7642], ["O", 0.5003, 0.5301, 0.633], ["O", 0.6678, 0.8476, 0.6361], ["O", 0.1978, 0.1647, 0.7929], ["Sc", 0.3021, 0.982, 0.9384], ["N", 0.1889, 0.3236, 0.9588], ["O", 0.8786, 0.1691, 0.9616], ["Hf", 0.6733, 0.3129, 0.8746], ["Sc", 0.664, 0.6685, 0.6591], ["Hf", 0.8062, 0.4894, 0.66], ["N", 0.1755, 0.5023, 0.6824], ["O", 0.3338, 0.6596, 0.9586], ["O", 0.9933, 0.9831, 0.9626], ["Sc", 0.8105, 0.0579, 0.8888], ["Sc", 0.7712, 0.2232, 0.7183], ["Hf", 0.0644, 0.1515, 0.9348], ["N", 0.62, 0.6457, 0.7405], ["N", 0.333, 0.812, 0.6873], ["N", 0.5042, 0.5732, 0.8536], ["O", 0.8265, 0.6604, 0.9618], ["O", 0.3229, 0.3972, 0.902], ["N", 0.0109, 0.1815, 0.682], ["O", 0.7259, 0.8862, 0.8606], ["O", 0.5005, 0.0005, 0.6338], ["Sc", 0.5826, 0.5, 0.8211], ["Sc", 0.1767, 0.1577, 0.6587], ["O", 0.161, 0.8231, 0.9605], ["O", 0.6445, 0.0191, 0.9091], ["Hf", 0.8042, 0.7318, 0.7607], ["O", 0.3345, 0.6719, 0.6349], ["N", 0.5197, 0.3099, 0.7959], ["O", 0.9881, 0.6608, 0.6786], ["O", 0.1433, 0.8151, 0.6336], ["Sc", 0.9989, 0.3406, 0.6587], ["Sc", 0.864, 0.3167, 0.9415], ["O", 0.6705, 0.3317, 0.633], ["Hf", 0.4466, 0.9786, 0.717], ["Sc", 0.4652, 0.6433, 0.7684], ["Sc", 0.6716, 0.4833, 0.9377], ["Hf", 0.3321, 0.499, 0.6576], ["O", 0.7052, 0.3391, 0.9597], ["O", 0.4717, 0.6927, 0.9059], ["O", 0.3223, 0.8443, 0.9173], ["O", 0.2858, 0.9911, 0.7355], ["O", 0.174, 0.3402, 0.6341], ["Sc", 0.1695, 0.6788, 0.6583], ["Sc", 0.4049, 0.1547, 0.8249], ["Sc", 0.511, 0.9621, 0.7807], ["O", 0.7314, 0.6624, 0.9113], ["O", 0.9969, 0.0011, 0.6351], ["O", 0.8444, 0.4062, 0.9024], ["Hf", 0.5071, 0.4691, 0.7138], ["N", 0.6568, 0.8367, 0.9582], ["N", 0.1211, 0.5907, 0.7404], ["O", 0.3299, 0.4915, 0.7331], ["O", 0.3104, 0.2503, 0.8462], ["O", 0.8248, 0.838, 0.6805], ["O", 0.8681, 0.3826, 0.7984], ["O", 0.1311, 0.9852, 0.6826], ["O", 0.5468, 0.8112, 0.7968], ["Hf", 0.0075, 0.388, 0.8825], ["O", 0.0656, 0.3164, 0.7932], ["O", 0.8555, 0.3679, 0.6848], ["N", 0.4649, 0.8085, 0.7408], ["O", 0.8226, 0.6594, 0.6343], ["O", 0.5624, 0.3472, 0.9044], ["Hf", 0.8169, 0.8207, 0.9422], ["O", 0.3222, 0.3475, 0.6856], ["Sc", 0.3184, 0.5344, 0.8745], ["Hf", 0.6736, 0.2852, 0.7766], ["Hf", 0.6286, 0.7067, 0.8822], ["Sc", 0.9505, 0.5745, 0.7191], ["O", 0.8482, 0.1675, 0.635], ["Hf", 0.0007, 0.1168, 0.7697], ["Sc", 0.5016, 0.8506, 0.6607], ["O", 0.9621, 0.7413, 0.7381], ["O", 0.8966, 0.9647, 0.9111], ["O", 0.0126, 0.4977, 0.9597], ["O", 0.4961, 0.658, 0.6835], ["O", 0.4738, 0.9953, 0.9604], ["O", 0.664, 0.1312, 0.8049], ["Hf", 0.2326, 0.3373, 0.8184], ["Hf", 0.3527, 0.4893, 0.9402], ["N", 0.9762, 0.238, 0.9084], ["Sc", 0.9975, 0.8337, 0.657], ["Sc", 0.6681, 0.8484, 0.7212], ["N", 0.6649, 0.508, 0.6841], ["N", 0.1602, 0.1504, 0.7383], ["O", 0.4756, 0.3148, 0.7378], ["N", 0.1391, 0.3996, 0.8497]]}, "structure_after_r2scan": {"lattice_angstrom": [[9.567, 5.524, 0.0], [-9.567, 5.524, 0.0], [0.0, 0.0, 47.13]], "sites_fractional": [["Ga", 0.9985, 0.5006, 0.5952], ["Ga", 0.1647, 0.8337, 0.5955], ["Ga", 0.9983, 0.0009, 0.5955], ["Ga", 0.1657, 0.3328, 0.5946], ["Ga", 0.332, 0.6669, 0.5953], ["Ga", 0.3314, 0.1668, 0.5971], ["Ga", 0.4984, 0.5013, 0.5949], ["Ga", 0.6653, 0.8349, 0.5965], ["Ga", 0.4971, 0.9983, 0.5945], ["Ga", 0.6654, 0.3338, 0.593], ["Ga", 0.8308, 0.6663, 0.5947], ["Ga", 0.832, 0.1655, 0.5958], ["N", 0.1659, 0.6667, 0.5818], ["N", 0.3313, 0.9997, 0.5817], ["N", 0.1653, 0.1663, 0.5819], ["N", 0.3311, 0.5007, 0.5814], ["N", 0.4989, 0.8327, 0.582], ["N", 0.4982, 0.3347, 0.5815], ["N", 0.6659, 0.6693, 0.5819], ["N", 0.8313, 0.9991, 0.5819], ["N", 0.6657, 0.1655, 0.5816], ["N", 0.8327, 0.5011, 0.5813], ["N", 0.9974, 0.8337, 0.5819], ["N", 0.9984, 0.3333, 0.5819], ["Ga", 0.1668, 0.6669, 0.5404], ["Ga", 0.3329, 0.0002, 0.5405], ["Ga", 0.1668, 0.1665, 0.5405], ["Ga", 0.333, 0.5002, 0.5402], ["Ga", 0.5001, 0.8331, 0.5404], ["Ga", 0.499, 0.3333, 0.5403], ["Ga", 0.6667, 0.6674, 0.5405], ["Ga", 0.8331, 0.9997, 0.5406], ["Ga", 0.6669, 0.1661, 0.5402], ["Ga", 0.8337, 0.5006, 0.54], ["Ga", 0.9998, 0.8337, 0.5404], ["Ga", 0.9998, 0.3333, 0.5405], ["N", 0.0, 0.5, 0.5266], ["N", 0.1667, 0.8333, 0.5266], ["N", 0.0, 0.0, 0.5266], ["N", 0.1667, 0.3333, 0.5266], ["N", 0.3333, 0.6667, 0.5266], ["N", 0.3333, 0.1667, 0.5266], ["N", 0.5, 0.5, 0.5266], ["N", 0.6667, 0.8333, 0.5266], ["N", 0.5, 0.0, 0.5266], ["N", 0.6667, 0.3333, 0.5266], ["N", 0.8333, 0.6667, 0.5266], ["N", 0.8333, 0.1667, 0.5266], ["Ga", 0.0, 0.5, 0.4851], ["Ga", 0.1667, 0.8333, 0.4851], ["Ga", 0.0, 0.0, 0.4851], ["Ga", 0.1667, 0.3333, 0.4851], ["Ga", 0.3333, 0.6667, 0.4851], ["Ga", 0.3333, 0.1667, 0.4851], ["Ga", 0.5, 0.5, 0.4851], ["Ga", 0.6667, 0.8333, 0.4851], ["Ga", 0.5, 0.0, 0.4851], ["Ga", 0.6667, 0.3333, 0.4851], ["Ga", 0.8333, 0.6667, 0.4851], ["Ga", 0.8333, 0.1667, 0.4851], ["N", 0.1667, 0.6667, 0.4715], ["N", 0.3333, 1.0, 0.4715], ["N", 0.1667, 0.1667, 0.4715], ["N", 0.3333, 0.5, 0.4715], ["N", 0.5, 0.8333, 0.4715], ["N", 0.5, 0.3333, 0.4715], ["N", 0.6667, 0.6667, 0.4715], ["N", 0.8333, 1.0, 0.4715], ["N", 0.6667, 0.1667, 0.4715], ["N", 0.8333, 0.5, 0.4715], ["N", 0.0, 0.8333, 0.4715], ["N", 1.0, 0.3333, 0.4715], ["Ga", 0.1667, 0.6667, 0.43], ["Ga", 0.3333, 1.0, 0.43], ["Ga", 0.1667, 0.1667, 0.43], ["Ga", 0.3333, 0.5, 0.43], ["Ga", 0.5, 0.8333, 0.43], ["Ga", 0.5, 0.3333, 0.43], ["Ga", 0.6667, 0.6667, 0.43], ["Ga", 0.8333, 1.0, 0.43], ["Ga", 0.6667, 0.1667, 0.43], ["Ga", 0.8333, 0.5, 0.43], ["Ga", 0.0, 0.8333, 0.43], ["Ga", 1.0, 0.3333, 0.43], ["N", 0.0, 0.5, 0.4164], ["N", 0.1667, 0.8333, 0.4164], ["N", 0.0, 0.0, 0.4164], ["N", 0.1667, 0.3333, 0.4164], ["N", 0.3333, 0.6667, 0.4164], ["N", 0.3333, 0.1667, 0.4164], ["N", 0.5, 0.5, 0.4164], ["N", 0.6667, 0.8333, 0.4164], ["N", 0.5, 0.0, 0.4164], ["N", 0.6667, 0.3333, 0.4164], ["N", 0.8333, 0.6667, 0.4164], ["N", 0.8333, 0.1667, 0.4164], ["Ga", 0.0, 0.5, 0.3749], ["Ga", 0.1667, 0.8333, 0.3749], ["Ga", 0.0, 0.0, 0.3749], ["Ga", 0.1667, 0.3333, 0.3749], ["Ga", 0.3333, 0.6667, 0.3749], ["Ga", 0.3333, 0.1667, 0.3749], ["Ga", 0.5, 0.5, 0.3749], ["Ga", 0.6667, 0.8333, 0.3749], ["Ga", 0.5, 0.0, 0.3749], ["Ga", 0.6667, 0.3333, 0.3749], ["Ga", 0.8333, 0.6667, 0.3749], ["Ga", 0.8333, 0.1667, 0.3749], ["N", 0.1667, 0.6667, 0.3613], ["N", 0.3333, 1.0, 0.3613], ["N", 0.1667, 0.1667, 0.3613], ["N", 0.3333, 0.5, 0.3613], ["N", 0.5, 0.8333, 0.3613], ["N", 0.5, 0.3333, 0.3613], ["N", 0.6667, 0.6667, 0.3613], ["N", 0.8333, 1.0, 0.3613], ["N", 0.6667, 0.1667, 0.3613], ["N", 0.8333, 0.5, 0.3613], ["N", 0.0, 0.8333, 0.3613], ["N", 1.0, 0.3333, 0.3613], ["H", 0.3333, 1.0, 0.3397], ["H", 0.1667, 0.1667, 0.3397], ["H", 0.3333, 0.5, 0.3397], ["H", 0.5, 0.8333, 0.3397], ["H", 0.6667, 0.6667, 0.3397], ["H", 0.6667, 0.1667, 0.3397], ["H", 0.8333, 0.5, 0.3397], ["H", 0.0, 0.8333, 0.3397], ["H", 1.0, 0.3333, 0.3397], ["Ga", 0.0025, 0.4996, 0.9991], ["Ga", 0.1629, 0.831, 0.9996], ["Ga", 0.9989, 0.9967, 0.002], ["Ga", 0.1695, 0.3354, 0.9979], ["Ga", 0.3354, 0.667, 0.9998], ["Ga", 0.3349, 0.1709, 0.0076], ["Ga", 0.5066, 0.5024, 0.998], ["Ga", 0.6636, 0.8336, 0.9982], ["Ga", 0.5004, 0.0027, 0.9994], ["Ga", 0.6747, 0.3326, 0.9985], ["Ga", 0.8331, 0.6643, 0.0011], ["Ga", 0.8413, 0.1638, 0.9993], ["N", 0.1688, 0.6676, 0.013], ["N", 0.3316, 0.0001, 0.0134], ["N", 0.1657, 0.1668, 0.0142], ["N", 0.3377, 0.5015, 0.013], ["N", 0.4984, 0.8354, 0.0131], ["N", 0.5071, 0.3342, 0.0133], ["N", 0.6675, 0.6687, 0.0138], ["N", 0.8325, 0.9965, 0.0143], ["N", 0.6709, 0.1649, 0.0125], ["N", 0.8366, 0.4993, 0.0138], ["N", 0.0008, 0.8313, 0.0144], ["N", 0.0046, 0.3351, 0.0136], ["Ga", 0.1667, 0.666, 0.0546], ["Ga", 0.3331, 0.998, 0.0556], ["Ga", 0.1646, 0.1672, 0.0559], ["Ga", 0.334, 0.5002, 0.0543], ["Ga", 0.5002, 0.8332, 0.0546], ["Ga", 0.5037, 0.3364, 0.0554], ["Ga", 0.6666, 0.6676, 0.0546], ["Ga", 0.832, 0.9993, 0.055], ["Ga", 0.6679, 0.1667, 0.0543], ["Ga", 0.8343, 0.5001, 0.0549], ["Ga", 0.9998, 0.8326, 0.0553], ["Ga", 0.0007, 0.3338, 0.0545], ["N", 0.0, 0.5, 0.0687], ["N", 0.1667, 0.8333, 0.0687], ["N", 0.0, 0.0, 0.0687], ["N", 0.1667, 0.3333, 0.0687], ["N", 0.3333, 0.6667, 0.0687], ["N", 0.3333, 0.1667, 0.0687], ["N", 0.5, 0.5, 0.0687], ["N", 0.6667, 0.8333, 0.0687], ["N", 0.5, 0.0, 0.0687], ["N", 0.6667, 0.3333, 0.0687], ["N", 0.8333, 0.6667, 0.0687], ["N", 0.8333, 0.1667, 0.0687], ["Ga", 0.0, 0.5, 0.1102], ["Ga", 0.1667, 0.8333, 0.1102], ["Ga", 0.0, 0.0, 0.1102], ["Ga", 0.1667, 0.3333, 0.1102], ["Ga", 0.3333, 0.6667, 0.1102], ["Ga", 0.3333, 0.1667, 0.1102], ["Ga", 0.5, 0.5, 0.1102], ["Ga", 0.6667, 0.8333, 0.1102], ["Ga", 0.5, 0.0, 0.1102], ["Ga", 0.6667, 0.3333, 0.1102], ["Ga", 0.8333, 0.6667, 0.1102], ["Ga", 0.8333, 0.1667, 0.1102], ["N", 0.1667, 0.6667, 0.1238], ["N", 0.3333, 1.0, 0.1238], ["N", 0.1667, 0.1667, 0.1238], ["N", 0.3333, 0.5, 0.1238], ["N", 0.5, 0.8333, 0.1238], ["N", 0.5, 0.3333, 0.1238], ["N", 0.6667, 0.6667, 0.1238], ["N", 0.8333, 1.0, 0.1238], ["N", 0.6667, 0.1667, 0.1238], ["N", 0.8333, 0.5, 0.1238], ["N", 0.0, 0.8333, 0.1238], ["N", 1.0, 0.3333, 0.1238], ["Ga", 0.1667, 0.6667, 0.1653], ["Ga", 0.3333, 1.0, 0.1653], ["Ga", 0.1667, 0.1667, 0.1653], ["Ga", 0.3333, 0.5, 0.1653], ["Ga", 0.5, 0.8333, 0.1653], ["Ga", 0.5, 0.3333, 0.1653], ["Ga", 0.6667, 0.6667, 0.1653], ["Ga", 0.8333, 1.0, 0.1653], ["Ga", 0.6667, 0.1667, 0.1653], ["Ga", 0.8333, 0.5, 0.1653], ["Ga", 0.0, 0.8333, 0.1653], ["Ga", 1.0, 0.3333, 0.1653], ["N", 0.0, 0.5, 0.1789], ["N", 0.1667, 0.8333, 0.1789], ["N", 0.0, 0.0, 0.1789], ["N", 0.1667, 0.3333, 0.1789], ["N", 0.3333, 0.6667, 0.1789], ["N", 0.3333, 0.1667, 0.1789], ["N", 0.5, 0.5, 0.1789], ["N", 0.6667, 0.8333, 0.1789], ["N", 0.5, 0.0, 0.1789], ["N", 0.6667, 0.3333, 0.1789], ["N", 0.8333, 0.6667, 0.1789], ["N", 0.8333, 0.1667, 0.1789], ["Ga", 0.0, 0.5, 0.2204], ["Ga", 0.1667, 0.8333, 0.2204], ["Ga", 0.0, 0.0, 0.2204], ["Ga", 0.1667, 0.3333, 0.2204], ["Ga", 0.3333, 0.6667, 0.2204], ["Ga", 0.3333, 0.1667, 0.2204], ["Ga", 0.5, 0.5, 0.2204], ["Ga", 0.6667, 0.8333, 0.2204], ["Ga", 0.5, 0.0, 0.2204], ["Ga", 0.6667, 0.3333, 0.2204], ["Ga", 0.8333, 0.6667, 0.2204], ["Ga", 0.8333, 0.1667, 0.2204], ["N", 0.1667, 0.6667, 0.234], ["N", 0.3333, 1.0, 0.234], ["N", 0.1667, 0.1667, 0.234], ["N", 0.3333, 0.5, 0.234], ["N", 0.5, 0.8333, 0.234], ["N", 0.5, 0.3333, 0.234], ["N", 0.6667, 0.6667, 0.234], ["N", 0.8333, 1.0, 0.234], ["N", 0.6667, 0.1667, 0.234], ["N", 0.8333, 0.5, 0.234], ["N", 0.0, 0.8333, 0.234], ["N", 1.0, 0.3333, 0.234], ["H", 0.3333, 1.0, 0.2556], ["H", 0.1667, 0.1667, 0.2556], ["H", 0.3333, 0.5, 0.2556], ["H", 0.5, 0.8333, 0.2556], ["H", 0.6667, 0.6667, 0.2556], ["H", 0.6667, 0.1667, 0.2556], ["H", 0.8333, 0.5, 0.2556], ["H", 0.0, 0.8333, 0.2556], ["H", 1.0, 0.3333, 0.2556], ["O", 0.1698, 0.5577, 0.9023], ["O", 0.338, 0.0151, 0.7941], ["O", 0.3621, 0.4754, 0.7991], ["Sc", 0.0637, 0.9495, 0.7239], ["Hf", 0.7981, 0.1856, 0.8177], ["Sc", 0.1731, 0.6658, 0.9372], ["N", 0.8038, 0.4008, 0.7392], ["N", 0.667, 0.9863, 0.6907], ["Hf", 0.1256, 0.2937, 0.7167], ["O", 0.5099, 0.1344, 0.6926], ["N", 0.5828, 0.1032, 0.7493], ["O", 0.6879, 0.6704, 0.8], ["Hf", 0.2774, 0.637, 0.718], ["Hf", 0.306, 0.1498, 0.7679], ["N", 0.8425, 0.9166, 0.7472], ["N", 0.9418, 0.2384, 0.7406], ["N", 0.3365, 0.1668, 0.6367], ["Sc", 0.666, 0.8259, 0.8202], ["Sc", 0.3626, 0.2516, 0.8877], ["N", 0.5138, 0.4909, 0.9585], ["O", 0.8136, 0.2276, 0.8601], ["O", 0.4509, 0.1352, 0.8713], ["O", 0.2252, 0.1177, 0.9191], ["N", 0.8086, 0.0214, 0.803], ["Hf", 0.8301, 0.0117, 0.664], ["O", 0.989, 0.4965, 0.6345], ["O", 0.6369, 0.3754, 0.8449], ["Hf", 0.5209, 0.884, 0.9333], ["Hf", 0.5013, 0.1664, 0.6525], ["Hf", 0.9633, 0.3993, 0.7647], ["O", 0.494, 0.5291, 0.6331], ["O", 0.6631, 0.8445, 0.6363], ["O", 0.1493, 0.1436, 0.7949], ["Sc", 0.3004, 0.9879, 0.937], ["N", 0.1924, 0.3275, 0.9589], ["O", 0.8831, 0.1754, 0.9614], ["Hf", 0.6522, 0.2831, 0.8781], ["Sc", 0.6588, 0.6643, 0.6596], ["Hf", 0.8001, 0.483, 0.6605], ["N", 0.1676, 0.4989, 0.6825], ["O", 0.3339, 0.6633, 0.9589], ["O", 0.9937, 0.9858, 0.9628], ["Sc", 0.8109, 0.069, 0.8889], ["Sc", 0.7575, 0.2032, 0.7149], ["Hf", 0.0629, 0.1562, 0.935], ["N", 0.6072, 0.6368, 0.74], ["N", 0.3224, 0.8059, 0.6886], ["N", 0.5243, 0.6077, 0.8529], ["O", 0.827, 0.6654, 0.9623], ["O", 0.3359, 0.415, 0.9018], ["N", 0.0049, 0.1776, 0.6825], ["O", 0.7252, 0.9019, 0.8613], ["O", 0.4987, 0.0014, 0.6343], ["Sc", 0.5392, 0.4705, 0.8224], ["Sc", 0.1745, 0.1551, 0.6605], ["O", 0.1637, 0.8293, 0.9602], ["O", 0.6482, 0.0477, 0.9102], ["Hf", 0.787, 0.7273, 0.7613], ["O", 0.3306, 0.6708, 0.6354], ["N", 0.4842, 0.2965, 0.7935], ["O", 0.9806, 0.6539, 0.679], ["O", 0.1385, 0.811, 0.6338], ["Sc", 0.994, 0.3356, 0.6583], ["Sc", 0.8649, 0.3213, 0.9406], ["O", 0.6659, 0.3286, 0.6327], ["Hf", 0.4195, 0.9701, 0.7191], ["Sc", 0.4504, 0.6323, 0.7693], ["Sc", 0.6738, 0.4882, 0.9372], ["Hf", 0.3277, 0.4974, 0.6587], ["O", 0.7083, 0.3448, 0.9599], ["O", 0.479, 0.7117, 0.9062], ["O", 0.3246, 0.8502, 0.9172], ["O", 0.2648, 0.9863, 0.7377], ["O", 0.1729, 0.3393, 0.6344], ["Sc", 0.1642, 0.6744, 0.659], ["Sc", 0.4449, 0.1578, 0.8263], ["Sc", 0.4851, 0.953, 0.7835], ["O", 0.7364, 0.6684, 0.9116], ["O", 0.9973, 0.9991, 0.6353], ["O", 0.8383, 0.4041, 0.9023], ["Hf", 0.4969, 0.4573, 0.7141], ["N", 0.6568, 0.8448, 0.9581], ["N", 0.1046, 0.5709, 0.7423], ["O", 0.3209, 0.4844, 0.7334], ["O", 0.3356, 0.2836, 0.8445], ["O", 0.8232, 0.8329, 0.6798], ["O", 0.798, 0.3367, 0.7933], ["O", 0.1235, 0.9816, 0.6838], ["O", 0.4967, 0.7869, 0.799], ["Hf", 0.0084, 0.3947, 0.8814], ["O", 0.0175, 0.2968, 0.797], ["O", 0.8382, 0.3461, 0.682], ["N", 0.4496, 0.7997, 0.7414], ["O", 0.8168, 0.6542, 0.6346], ["O", 0.559, 0.3499, 0.9054], ["Hf", 0.8169, 0.8254, 0.9427], ["O", 0.3152, 0.344, 0.6863], ["Sc", 0.3258, 0.5482, 0.8739], ["Hf", 0.6324, 0.2936, 0.7649], ["Hf", 0.6382, 0.7259, 0.8836], ["Sc", 0.9497, 0.5833, 0.7204], ["O", 0.8472, 0.1613, 0.6346], ["Hf", 0.9646, 0.1033, 0.7707], ["Sc", 0.4962, 0.85, 0.6621], ["O", 0.9523, 0.741, 0.7405], ["O", 0.8883, 0.9679, 0.9116], ["O", 0.0144, 0.5021, 0.9596], ["O", 0.4931, 0.6587, 0.6837], ["O", 0.4704, 0.0018, 0.9606], ["O", 0.5889, 0.0924, 0.8161], ["Hf", 0.2052, 0.3246, 0.8192], ["Hf", 0.3552, 0.4949, 0.9404], ["N", 0.9829, 0.2471, 0.9076], ["Sc", 0.994, 0.8304, 0.6576], ["Sc", 0.6458, 0.8365, 0.7211], ["N", 0.6528, 0.4971, 0.6838], ["N", 0.1412, 0.1489, 0.7401], ["O", 0.4732, 0.3033, 0.7385], ["N", 0.1508, 0.4137, 0.8514]]}, "definitions": "The barrier for holes is the channel's valence edge less the insulator's, and that for electrons is the insulator's conduction edge less the channel's. By our own rule, the glass's valence edge passes over one filled level for every 20 anions, which in oxides usually puts it 0.2 to 0.7 eV under the highest, and with nitrogen can put it further. Its conduction edge passes over up to as many empty levels that are spread over fewer than ten atoms.", "run_times": ["r²SCAN and HSE06 on the channel's crystal (4 atoms): 11 s on 16 vCPUs (Intel Xeon).", "melt, quench and vibrations of the glass with PET-MAD, 6 runs (106 atoms): 1,974 to 2,204 s each on 4 vCPUs (AMD EPYC).", "r²SCAN relaxation of the glass in the DFT code, 6 runs (106 atoms): 288 to 618 s each on 16 vCPUs (Intel Xeon).", "levels of the glass in the DFT code, once with HSE06 and twice with dielectric-dependent PBE0, 6 runs (106 atoms): 526 to 1,512 s each on 16 vCPUs (Intel Xeon).", "melt and quench of the insulator on the channel with PET-MAD, 10 runs (287 atoms): 548 to 1,653 s each on 16 vCPUs (AMD EPYC, Intel Xeon).", "r²SCAN relaxation of the stack in the DFT code, 10 runs (377 atoms): 414 to 1,389 s each on 16 vCPUs (Intel Xeon)."]}